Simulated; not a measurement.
{"formula": "Ba2Pt2Sb", "space_group": "C2/c", "property": "plasma frequency and Fermi velocity", "method": {"name": "r²SCAN+rVV10", "program": "The DFT code and BoltzTraP2 26.3.1", "known_error": "In our tests on 28 metals, its plasma frequencies missed the measured ones by 13% in the median and were mostly too high, most of all in the magnets Fe and FeSn, at 1.7 and 2.6 times the measured."}, "notes": ["BoltzTraP2 interpolated the bands from 1543 irreducible k-points. The sums over the Fermi surface are at 300 K, without spin–orbit coupling. The plasma frequency is Drude's, unscreened. All electrons are taken to have one mean free path λ, which isn't calculated. Correlations that make electrons heavier are left out."], "structure": {"cell": {"a": 10.392, "b": 6.147, "c": 8.653, "beta": 103.8}, "sites": [["Ba", "8f", 0.1465, 0.1399, 0.1486], ["Pt", "8f", 0.1376, 0.3712, 0.4895], ["Sb", "4e", 0, 0.6375, 0.25]], "relaxed_in": "r²SCAN+rVV10", "starting_structure": "a calculated one from the Alexandria database"}, "values": {"plasma_frequency_eV": 2.24, "rms_fermi_velocity_1e5_m_per_s": 2.88, "resistivity_times_mean_free_path_1e-16_ohm_m2": 31.2, "lowest_plasma_frequency_eV": 1.62, "highest_plasma_frequency_eV": 2.77, "resistivity_times_mean_free_path_along_best_axis_1e-16_ohm_m2": 23.2, "resistivity_times_mean_free_path_along_worst_axis_1e-16_ohm_m2": 48.5}, "ground_state": {"method": "r²SCAN+rVV10", "program": "dft", "energy_above_hull_meV_per_atom": 87, "magnetic_order": "none"}, "notes_on_the_results": {"notes": ["The plasma frequency is 2.77 eV at 8° from c, 2.17 at 8° from the normal to the bc plane and 1.62 along b, with a root mean square of 2.24. On their own k-mesh, these sums have 0.62 states per eV and atom at the Fermi level.", "The resistivity times λ is 23.2 × 10⁻¹⁶ Ω m² at 13° from c, 30.7 at 13° from the normal to the bc plane and 48.5 along b, with a harmonic mean of 31.2."]}, "run_times": {"this_property": ["r²SCAN+rVV10 single point with band energies, 8 runs (10 atoms, 192 k-points): from 15 s (bands at 85 k-points) to 54 s (bands at 608 k-points) on 16 vCPUs (AMD EPYC), summing to 4.4 min.", "BoltzTraP2, band interpolation and Boltzmann transport, 4 runs (10 atoms, 3 bands): from 2 s (85 irreducible k-points) to 12 s (1,543 irreducible k-points) on 4 vCPUs (AMD EPYC), summing to 19 s.", "Together these used 72 vCPU-minutes."]}}